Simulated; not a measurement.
{"formula": "SrAu2GaAl", "space_group": "P4/nmm", "property": "electric field gradients and quadrupole couplings", "method": {"name": "r²SCAN", "program": "dft", "known_error": "In our tests on 74 crystals, 83 quadrupole couplings of various elements lay typically 10% from the measured ones, and within 25% four times in five, though small ones can be far off."}, "notes": ["The gradients are for atoms at rest. Vzz is the tensor's principal value of largest size. A coupling is the size of eQVzz/h, for the isotope's tabulated quadrupole moment Q (Stone, IAEA, INDC(NDS)-0833, 2021). A site's number counts its element's sites in the structure's order. The gradients are calculated with harder PAW data than usual, which can change the gradients at elements other than Au by about a tenth.", "Spin–orbit coupling is left out, which can move the gradients at and beside Au. In our tests it moved some heavy elements' by next to nothing, and Bi's in Bi₂Se₃ by over half."], "caution": "Some of these results are doubtful; see the notes after them.", "values": {"sites": {"Sr": {"Vzz_1e21_V_per_m2": 1.98, "asymmetry": 0.0, "isotope": "87Sr", "quadrupole_coupling_size_MHz": 14.6, "highest_NQR_line_MHz": 2.43}, "Ga": {"Vzz_1e21_V_per_m2": -3.18, "asymmetry": 0.0, "isotope": "69Ga", "quadrupole_coupling_size_MHz": 13.1, "highest_NQR_line_MHz": 6.57}, "Al": {"Vzz_1e21_V_per_m2": -0.37, "asymmetry": 0.0, "isotope": "27Al", "quadrupole_coupling_size_MHz": 1.31, "highest_NQR_line_MHz": 0.393}}}, "structure": {"origin_choice": 2, "cell": {"a": 4.51, "c": 10.482}, "sites": [["Sr", "2c", 0.25, 0.25, 0.2541], ["Au", "2a", 0.75, 0.25, 0], ["Au", "2c", 0.25, 0.25, 0.6338], ["Ga", "2b", 0.75, 0.25, 0.5], ["Al", "2c", 0.25, 0.25, 0.8779]], "relaxed_in": "r²SCAN", "starting_structure": "a calculated one from the Open Quantum Materials Database"}, "ground_state": {"method": "r²SCAN", "program": "dft", "energy_above_hull_meV_per_atom": 14, "magnetic_order": "none"}, "notes_on_the_results": {"notes": ["At Au1, a coarser mesh of k-points changes the gradient by 10%.", "At Au2, a coarser mesh of k-points changes the gradient by 20%.", "By Löwdin's projections, Au1's d orbitals hold 9.61 electrons, and dxy + dx²−y² − (dxz + dyz)/2 − dz² is −0.01, with z along the axis of Vzz; Au2's d orbitals hold 9.56 electrons, and dxy + dx²−y² − (dxz + dyz)/2 − dz² is −0.01, with z along the axis of Vzz. These counts move charge from anions to cations, so they compare only between sites with like neighbours, and to about 0.03 electron. A positive imbalance makes Vzz more positive, but uneven p orbitals, which aren't counted, often outweigh it.", "At Sr, Ga and Al, a coarser mesh of k-points may change the gradient by up to a quarter, or by 0.04 × 10²¹ V/m² where it is small.", "The remaining notes are on the crystal's structure and ground state.", "Another structure of this formula, one from OQMD in space group P4/nmm too but with its atoms arranged differently, lies 11 meV per atom below the crystal."]}, "run_times": {"this_property": ["r²SCAN single point with electric field gradients (10 atoms, 1,960 k-points, 800 eV cutoff): 51 s on 16 vCPUs (AMD EPYC).", "r²SCAN single point with electric field gradients (10 atoms, 864 k-points, 800 eV cutoff): 86 s on 4 vCPUs (AMD EPYC).", "r²SCAN single point (10 atoms, 432 k-points): 24 s on 4 vCPUs (AMD EPYC).", "Together these used 21 vCPU-minutes."]}}